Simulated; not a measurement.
{"formula": "C15H10Br2ClHgN3O", "space_group": "P-1", "property": "electric field gradients and quadrupole couplings", "method": {"name": "r²SCAN+rVV10", "program": "dft", "known_error": "These runs use's own PAW data, which differ from the ground state's."}, "notes": ["The gradients are for atoms at rest. Vzz is the tensor's principal value of largest size. A coupling is the size of eQVzz/h, for the isotope's tabulated quadrupole moment Q (Stone, IAEA, INDC(NDS)-0833, 2021). A site's number counts its element's sites in the structure's order.", "Spin–orbit coupling is left out, which can move the gradients at and beside Hg. In our tests it moved some heavy elements' by next to nothing, and Bi's in Bi₂Se₃ by over half.", "We haven't compared a gradient at Hg with measurement, so the known error doesn't cover it.", "Our tests had no ²H, and no ¹⁴N in a molecule. Where water or a CH₃, NH₃ or NH₄ group turns, a measured coupling is an average, and can be far smaller.", "The remaining notes are on the crystal's structure and ground state.", "In a crystal of molecules, the gap in r²SCAN+rVV10 was typically 35 to 45% narrower than by G₀W₀ in our tests."], "caution": "Some of these results are doubtful; see the notes after them.", "structure": {"cell": {"a": 7.546, "b": 9.753, "c": 11.426, "alpha": 76.67, "beta": 81.65, "gamma": 74.1}, "sites": [["Hg", "2i", 0.0519, 0.4353, 0.1878], ["C", "2i", 0.0232, 0.7717, 0.2375], ["C", "2i", 0.0344, 0.1061, 0.7098], ["C", "2i", 0.1241, 0.3557, 0.6032], ["C", "2i", 0.1783, 0.2341, 0.5506], ["C", "2i", 0.2874, 0.2393, 0.4301], ["C", "2i", 0.3424, 0.0348, 0.9024], ["C", "2i", 0.3644, 0.8947, 0.8899], ["C", "2i", 0.3915, 0.8155, 0.3757], ["C", "2i", 0.4117, 0.6757, 0.3611], ["C", "2i", 0.4158, 0.275, 0.8311], ["C", "2i", 0.429, 0.1326, 0.8173], ["C", "2i", 0.4479, 0.0631, 0.2985], ["C", "2i", 0.4674, 0.9164, 0.2872], ["C", "2i", 0.4714, 0.8444, 0.7901], ["C", "2i", 0.4944, 0.3692, 0.7443], ["O", "2i", 0.311, 0.3543, 0.3665], ["N", "2i", 0.0245, 0.351, 0.7098], ["N", "2i", 0.1358, 0.1087, 0.6049], ["N", "2i", 0.3493, 0.1056, 0.4025], ["H", "2i", 0.0015, 0.9951, 0.2468], ["H", "2i", 0.1068, 0.773, 0.1518], ["H", "2i", 0.1631, 0.456, 0.5608], ["H", "2i", 0.2973, 0.8219, 0.9562], ["H", "2i", 0.3008, 0.0298, 0.466], ["H", "2i", 0.3132, 0.8458, 0.4573], ["H", "2i", 0.3424, 0.3096, 0.9122], ["H", "2i", 0.3522, 0.6006, 0.4304], ["H", "2i", 0.4838, 0.4781, 0.7564], ["H", "2i", 0.4858, 0.7341, 0.781], ["Br", "2i", 0.1232, 0.7251, 0.6745], ["Br", "2i", 0.243, 0.5448, 0.0178], ["Cl", "2i", 0.1992, 0.095, 0.0239]], "relaxed_in": "r²SCAN+rVV10", "starting_structure": "a measured one from the Crystallography Open Database"}, "values": {"sites": {"Hg": {"Vzz_1e21_V_per_m2": -45.8, "asymmetry": 0.71, "Vzz_axis": "towards a neighbouring Br", "isotope": "201Hg", "quadrupole_coupling_size_MHz": 429, "highest_NQR_line_MHz": 232}, "C1": {"Vzz_1e21_V_per_m2": 3.56, "asymmetry": 0.61}, "C2": {"Vzz_1e21_V_per_m2": 3.49, "asymmetry": 0.54}, "C3": {"Vzz_1e21_V_per_m2": 3.33, "asymmetry": 0.64}, "C4": {"Vzz_1e21_V_per_m2": 2.62, "asymmetry": 0.48}, "C5": {"Vzz_1e21_V_per_m2": 3.27, "asymmetry": 0.55}, "C6": {"Vzz_1e21_V_per_m2": -3.56, "asymmetry": 0.81}, "C7": {"Vzz_1e21_V_per_m2": 2.93, "asymmetry": 0.09}, "C8": {"Vzz_1e21_V_per_m2": 2.77, "asymmetry": 0.33}, "C9": {"Vzz_1e21_V_per_m2": 3.43, "asymmetry": 0.07}, "C10": {"Vzz_1e21_V_per_m2": 3.34, "asymmetry": 0.29}, "C11": {"Vzz_1e21_V_per_m2": 2.49, "asymmetry": 0.39}, "C12": {"Vzz_1e21_V_per_m2": -2.92, "asymmetry": 0.09}, "C13": {"Vzz_1e21_V_per_m2": 2.31, "asymmetry": 0.24}, "C14": {"Vzz_1e21_V_per_m2": 2.84, "asymmetry": 0.27}, "C15": {"Vzz_1e21_V_per_m2": 3.61, "asymmetry": 0.1}, "O": {"Vzz_1e21_V_per_m2": -15.3, "asymmetry": 0.15, "isotope": "17O", "quadrupole_coupling_size_MHz": 9.46, "highest_NQR_line_MHz": 2.83}, "N1": {"Vzz_1e21_V_per_m2": -8.28, "asymmetry": 0.47, "isotope": "14N", "quadrupole_coupling_size_MHz": 4.09, "highest_NQR_line_MHz": 3.55}, "N2": {"Vzz_1e21_V_per_m2": -10.1, "asymmetry": 0.47, "isotope": "14N", "quadrupole_coupling_size_MHz": 4.97, "highest_NQR_line_MHz": 4.32}, "N3": {"Vzz_1e21_V_per_m2": -5.8, "asymmetry": 0.5, "isotope": "14N", "quadrupole_coupling_size_MHz": 2.87, "highest_NQR_line_MHz": 2.51}, "H1": {"Vzz_1e21_V_per_m2": 2.67, "asymmetry": 0.06, "isotope": "2H", "quadrupole_coupling_size_MHz": 0.184, "highest_NQR_line_MHz": 0.141}, "H2": {"Vzz_1e21_V_per_m2": 2.66, "asymmetry": 0.07, "isotope": "2H", "quadrupole_coupling_size_MHz": 0.184, "highest_NQR_line_MHz": 0.141}, "H3": {"Vzz_1e21_V_per_m2": 2.67, "asymmetry": 0.06, "isotope": "2H", "quadrupole_coupling_size_MHz": 0.185, "highest_NQR_line_MHz": 0.141}, "H4": {"Vzz_1e21_V_per_m2": 2.74, "asymmetry": 0.08, "isotope": "2H", "quadrupole_coupling_size_MHz": 0.19, "highest_NQR_line_MHz": 0.146}, "H5": {"Vzz_1e21_V_per_m2": 3.18, "asymmetry": 0.2, "isotope": "2H", "quadrupole_coupling_size_MHz": 0.22, "highest_NQR_line_MHz": 0.176}, "H6": {"Vzz_1e21_V_per_m2": 2.75, "asymmetry": 0.11, "isotope": "2H", "quadrupole_coupling_size_MHz": 0.19, "highest_NQR_line_MHz": 0.148}, "H7": {"Vzz_1e21_V_per_m2": 2.71, "asymmetry": 0.06, "isotope": "2H", "quadrupole_coupling_size_MHz": 0.187, "highest_NQR_line_MHz": 0.143}, "H8": {"Vzz_1e21_V_per_m2": 2.78, "asymmetry": 0.05, "isotope": "2H", "quadrupole_coupling_size_MHz": 0.192, "highest_NQR_line_MHz": 0.146}, "H9": {"Vzz_1e21_V_per_m2": 2.76, "asymmetry": 0.05, "isotope": "2H", "quadrupole_coupling_size_MHz": 0.19, "highest_NQR_line_MHz": 0.145}, "H10": {"Vzz_1e21_V_per_m2": 2.76, "asymmetry": 0.07, "isotope": "2H", "quadrupole_coupling_size_MHz": 0.191, "highest_NQR_line_MHz": 0.146}, "Br1": {"Vzz_1e21_V_per_m2": 48.1, "asymmetry": 0.06, "isotope": "79Br", "quadrupole_coupling_size_MHz": 359, "highest_NQR_line_MHz": 179}, "Br2": {"Vzz_1e21_V_per_m2": 45.5, "asymmetry": 0.08, "isotope": "79Br", "quadrupole_coupling_size_MHz": 339, "highest_NQR_line_MHz": 170}, "Cl": {"Vzz_1e21_V_per_m2": 34.8, "asymmetry": 0.11, "isotope": "35Cl", "quadrupole_coupling_size_MHz": 68.8, "highest_NQR_line_MHz": 34.5}}}, "ground_state": {"method": "r²SCAN+rVV10", "program": "dft", "energy_above_hull_meV_per_atom": 269, "magnetic_order": "none"}, "notes_on_the_results": {"notes": ["Where the asymmetry is near 1, Vzz's sign and axis say little.", "The remaining notes are on the crystal's structure and ground state.", "Its volume ends 6% smaller than in the measured structure from which it began. The calculation leaves out thermal and zero-point expansion."]}, "run_times": {"this_property": ["r²SCAN+rVV10 single point with electric field gradients (66 atoms, 60 k-points): 67 s on 4 vCPUs (Intel Xeon)."]}}